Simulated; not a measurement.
{"material": "A free film of rock salt (Fm-3m) GaN with (100) faces, 8 layers of cations thick, in a 2×2 cell, at its crystal's own lattice, with 2 × (H2O taken up) on each face of the cell", "series": ["A free film of a compound in the phase rock salt (Fm-3m) with (100) faces, 8 layers of cations thick, in a 2×2 cell, at its crystal's own lattice, with 2 × (H2O taken up) on each face of the cell. What changes is the compound.", "A free film of rock salt (Fm-3m) GaN with (100) faces, 8 layers of cations thick, in a 2×2 cell, at its crystal's own lattice, with n × (H2O taken up) on each face of the cell. What changes is the number n.", "A free film of rock salt (Fm-3m) GaN with (100) faces, 8 layers of cations thick, in a 2×2 cell, at its crystal's own lattice, with both faces ended alike. What changes is the ending."], "method": "Plane-wave PAW DFT in VASP 6.6.1, with static nuclei and a 600 eV cutoff, on a neutral periodic film of Ga32N32H8O4 with 14 Å of vacuum and a dipole correction. It was cut from the crystal's r²SCAN+rVV10 structure (indexed on a cell of 4.218, 4.218 and 4.218 Å at 90.0°, 90.0° and 90.0°), with a face of 5.965 × 5.965 Å at 90.0°. Energies are on a 2×3 k-mesh that is shifted off Γ. Levels are on a 3×3 one with Γ, which can miss a band's edge, and so are HSE06's energies, as differences from r²SCAN+rVV10's. One-shot HSE06 is HSE06's energy and levels on r²SCAN+rVV10's orbitals, without self-consistency. There is no vibrational energy, substrate or electrode. The learned potential PET-MAD, with an electrostatic term of ours, relaxed 910 arrangements of a face on 1 cut of the crystal, with the inside held, and then 96 whole films. It also relaxed 3 starts made from the forms that like films take at another thickness or strain, in a smaller cell or in a like compound. This film comes from such a start. With steps from PET-MAD, r²SCAN+rVV10 relaxed 3 structures, and this is the lowest that keeps the phase. The others ended -12.76 and -12.79 eV from it. No larger cell was searched, and no other phase unless this film or a like one fell into it. Its cations were cut only as they can be in the face's smallest cell. Every atom was free, with no symmetry. The other functionals' values are single points on that structure and on its crystal's. By our own marks, a film keeps its phase if at most a twentieth of its middle layers' bonds break, as few are new, and as vectors they lie within 0.35 Å of the crystal's on average. A bond that moves by over 1.2 Å counts as broken.", "known_errors": ["r²SCAN+rVV10's adsorption energies of water, with no vibrations, against 10 heats measured on oxides' powders: 39% off on average (our mark is 25%), and 10 are too large in size; the changes between them are 59% off (mark 50%), and 26 of 33 go the right way. This missed our marks.", "r²SCAN+rVV10's adsorption energies of water and ammonia, with no vibrations, against 6 from thermal desorption off single faces of TiO2 and MgO: 24% off on average (our mark is 25%), and 5 are too large in size; the changes between them are 40% off (mark 50%), and 6 of 6 go the right way. This met our marks.", "r²SCAN+rVV10's surface energies with water, against 7 measured on powders: 62% off on average (our mark is 25%), and 0 are too large in size; the changes between them are 92% off (mark 50%), and 13 of 17 go the right way. This missed our marks.", "The crystals' ionisation energies in HSE06, one-shot or self-consistent, against 9 from photoemission on oxides and GaN: 7% off on average (our mark is 10%), and 3 are too large in size; the changes between them are 71% off (mark 50%), and 24 of 27 go the right way. This missed our marks.", "A search with twice the effort, from another seed, found a lower form, by over 0.02 J/m², in 3 of 34 films with an ending or moved ions that keep their phase. The largest gain was 0.09 J/m², or 8% of their mean surface energy.", "The records give the forms so found, but a film with no such start may have missed as much.", "With hydrogen on the faces, the levels depend on which of several nearly tied arrangements is lowest. In 33 of our first 94 watered films with several forms, those within 0.1 eV of each other differed by over 0.5 eV in the vacuum's step, and by up to 1.9 eV, or 30% of an ionisation energy.", "In PBEsol, Quantum ESPRESSO's energies for each area differ from VASP's by 1.1% on average, in 82 of our bare films.", "On average over the 22 of our bare GaN films that had both, one-shot HSE06 differs from self-consistent HSE06 by 0.2% in the energy for each area, +0.15 eV (+2.4%) in the ionisation energy and -0.00 eV (-0.1%) in the gap."], "doubts": ["Some of these results are doubtful; see the notes after them."], "thickness_at_the_crystal's_density_nm": 1.69, "r²SCAN+rVV10_phase": "Of the 144 bonds that its middle has as cut, it has broken 4, and it has made 0 new. As vectors they lie 0.10 Å from the crystal's. The coordination there is 6.0. So it keeps its phase. It is only metastable, as another film that was found lies 12.79 eV a cell (400 meV per cation) lower in r²SCAN+rVV10, at the same lattice. Of the 144 bonds that that one's middle has as cut, it has broken 76, and it has made 4 new. As vectors they lie 1.13 Å from the crystal's. The coordination there is 3.9. So it has left its phase, as it was cut. Of the compound's crystals that we calculated, each turned and strained to fit, the nearest to its middle is layered hexagonal (P6₃/mmc), with the atoms a root-mean-square 0.82 Å off, and the next is wurtzite (P6₃mc), at 0.83 Å. That is no close fit.", "energies": {"about": "The film's energy over that of its crystal and the gases, for the area of its two faces, so it's their mean. The cell takes up 4 H2O, as free molecules at 0 K.", "surface_energy_J_per_m2": {"r²SCAN+rVV10": -1.177, "r²SCAN": -1.425, "PBEsol": -1.262, "LDA": -1.422, "one-shot HSE06": -1.347}, "the_compound's_usual_phase": "wurtzite (P6₃mc)", "the_film's_energy_over_that_phase's_crystal_and_the_gases_meV_per_cation": {"r²SCAN+rVV10": 704.5, "r²SCAN": 731.6, "PBEsol": 698.1, "LDA": 675.2, "one-shot HSE06": 784.7}, "its_own_crystal's_part_of_that_meV_per_cation": {"r²SCAN+rVV10": 867.8, "r²SCAN": 929.5, "PBEsol": 873.2, "LDA": 872.5, "one-shot HSE06": 971.7}, "coverage": "5.62 × (H2O taken up) per nm²", "energy_of_the_change_from_the_bare_film_eV": {"for": "each (H2O taken up)", "r²SCAN+rVV10": -2.863, "r²SCAN": -2.796, "PBEsol": -2.563, "LDA": -2.968, "one-shot HSE06": -2.633, "methods_agree_on_the_sign": "yes"}}, "r²SCAN+rVV10_stress": {"about": "The film's stress beyond its crystal's, as the mean of its two faces. It's positive where a face would shrink, and x is along the cell's first axis.", "surface_stress_N_per_m": {"xx": -0.72, "yy": -0.72, "xy": 0.0}}, "levels_eV": {"the_top's_vacuum_over_the_bottom's": {"r²SCAN+rVV10": 0.0, "r²SCAN": 0.0, "PBEsol": 0.0, "LDA": 0.0}, "about_the_edges": "Against the vacuum beside each face. The film's own edges are its last filled and first empty levels, wherever in the film they lie. The crystal's edges are those of the bulk, placed by the mean potential at the middle layers' cations, so they leave out surface states and confinement.", "the_film's_own_edges": {"r²SCAN+rVV10": {"top": {"ionisation_energy": 1.57, "electron_affinity": 0.88}, "bottom": {"ionisation_energy": 1.58, "electron_affinity": 0.89}, "gap": 0.69}, "one-shot HSE06": {"top": {"ionisation_energy": 2.04, "electron_affinity": 0.83}, "bottom": {"ionisation_energy": 2.05, "electron_affinity": 0.83}, "gap": 1.22}}, "the_crystal's_edges": {"r²SCAN+rVV10": {"top": {"ionisation_energy": 1.49, "electron_affinity": 0.38}, "bottom": {"ionisation_energy": 1.5, "electron_affinity": 0.38}, "gap": 1.11}, "one-shot HSE06": {"top": {"ionisation_energy": 1.96, "electron_affinity": 0.16}, "bottom": {"ionisation_energy": 1.96, "electron_affinity": 0.16}, "gap": 1.8}}, "change_in_the_crystal's_ionisation_energy_from_the_bare_film_as_the_faces'_mean": {"r²SCAN+rVV10": -3.39, "one-shot HSE06": -3.39, "methods_agree_on_the_sign": "yes"}, "a_triplet's_energy_over_this_state_in_r²SCAN+rVV10": "about 1.8. "}, "r²SCAN+rVV10_structure": {"about": "Coordinations are Hoppe's effective ones, with their weighted bond lengths. An anion's charge is Bader's, with its hydrogens'. A face's anions are those down to 1.2 Å under its outer layer of cations.", "space_group_within_0.05_A": "C2", "its_cut_leaves_two_like_faces": true, "the_crystal": {"coordination": 6.0, "bond_A": 2.109, "bader_charge_e": 1.73, "anions": ["4 N on 6 cations at 2.11 Å, -1.73 e"]}, "layers_of_cations_from_the_top": {"coordination": [4.2, 5.8, 6.0, 6.0, 6.0, 6.0, 5.8, 4.2], "bond_A": [1.932, 2.115, 2.104, 2.108, 2.108, 2.104, 2.115, 1.933], "bader_charge_e": [1.73, 1.73, 1.73, 1.74, 1.74, 1.73, 1.73, 1.73]}, "spacings_between_them_A": [2.502, 2.107, 2.103, 2.109, 2.103, 2.107, 2.502], "their_changes_from_the_crystal's_percent": [18.7, -0.1, -0.3, 0.0, -0.3, -0.1, 18.7], "each_face's_anions_and_any_foreign_ones_inside": {"top": ["2 N on 4 cations at 1.99 Å, -1.59 e", "2 NH2 on 2 cations at 1.97 Å, -0.57 e", "2 O on 4 cations at 2.04 Å, -1.33 e"], "bottom": ["2 N on 4 cations at 1.99 Å, -1.59 e", "2 NH2 on 2 cations at 1.97 Å, -0.57 e", "2 O on 4 cations at 2.04 Å, -1.33 e"]}, "cell_A": [[5.965, 0.0, 0.0], [0.0, 5.965, 0.0], [0.0, 0.0, 34.2]], "fractional_positions": {"H": "0.4861 0.8471 0.7960; 0.9802 0.8471 0.7960; 0.9854 0.1242 0.7958; 0.4810 0.1242 0.7958; 0.8733 0.7319 0.2043; 0.8730 0.2366 0.2043; 0.5960 0.2314 0.2040; 0.5963 0.7372 0.2040", "N": "0.9830 0.9852 0.7787; 0.4834 0.9852 0.7787; 0.2331 0.6793 0.7217; 0.7331 0.2872 0.7207; 0.4833 0.4852 0.6555; 0.9848 0.4837 0.6555; 0.4819 0.9842 0.6520; 0.9828 0.9833 0.6520; 0.7329 0.2384 0.5928; 0.7328 0.7281 0.5926; 0.2330 0.2396 0.5923; 0.2329 0.7293 0.5923; 0.9813 0.9839 0.5315; 0.4845 0.9838 0.5315; 0.9812 0.4836 0.5302; 0.4845 0.4836 0.5301; 0.2327 0.7352 0.4699; 0.2328 0.2319 0.4699; 0.7330 0.7353 0.4686; 0.7331 0.2321 0.4686; 0.4786 0.4837 0.4078; 0.9888 0.4837 0.4078; 0.4769 0.9836 0.4075; 0.9872 0.9836 0.4073; 0.7322 0.2333 0.3481; 0.7330 0.7324 0.3481; 0.2327 0.2362 0.3446; 0.2341 0.7345 0.3446; 0.0357 0.9840 0.2794; 0.4278 0.4840 0.2784; 0.7341 0.7346 0.2214; 0.7340 0.2342 0.2214", "Ga": "0.2332 0.9654 0.7413; 0.7332 0.0028 0.7412; 0.4829 0.4841 0.7131; 0.9834 0.4840 0.7131; 0.7328 0.2265 0.6547; 0.2328 0.7410 0.6545; 0.2324 0.2203 0.6534; 0.7325 0.7473 0.6533; 0.9827 0.4838 0.5925; 0.4832 0.4838 0.5925; 0.4830 0.9840 0.5923; 0.9825 0.9837 0.5923; 0.7329 0.2345 0.5310; 0.2329 0.7329 0.5309; 0.7329 0.7329 0.5308; 0.2329 0.2345 0.5308; 0.9838 0.4836 0.4693; 0.4820 0.9837 0.4692; 0.4822 0.4836 0.4692; 0.9836 0.9836 0.4691; 0.7329 0.2331 0.4078; 0.7331 0.7336 0.4078; 0.2329 0.7340 0.4076; 0.2328 0.2335 0.4076; 0.4962 0.9831 0.3467; 0.9692 0.4831 0.3467; 0.4898 0.4836 0.3456; 0.9753 0.9835 0.3454; 0.2329 0.2341 0.2870; 0.2325 0.7336 0.2870; 0.7514 0.9844 0.2589; 0.7139 0.4844 0.2588", "O": "0.7333 0.7318 0.7157; 0.2332 0.2356 0.7156; 0.9843 0.4841 0.2844; 0.4804 0.9841 0.2843"}}, "notes_on_the_results": {"doubts": ["Any faces with which it leaves its phase are passed over, so its faces needn't be those that it has at other thicknesses.", "No barrier towards the lower film was calculated, so this one may only rest on a shoulder on the way there."]}, "run_times": ["a crystal's r²SCAN+rVV10 relaxation in VASP, with steps from PET-MAD, 4 runs (2 to 4 atoms): 209 to 715 s each on 8 vCPUs (AMD EPYC).", "a search of the faces with the learned potential PET-MAD, 5 runs (16 to 76 atoms): 37 to 1,236 s each on 16 vCPUs (AMD EPYC, Intel Xeon).", "a film's r²SCAN+rVV10 relaxation in VASP, with steps from PET-MAD (16 atoms): 287 s on 16 vCPUs (Intel Xeon).", "a film's r²SCAN+rVV10 relaxation in VASP, with steps from PET-MAD, 3 runs (76 atoms): 1,648 to 2,956 s each on 32 vCPUs (AMD EPYC, Intel Xeon).", "relaxations with the learned potential PET-MAD, 3 runs (76 atoms): 45 to 66 s each on 8 vCPUs (AMD EPYC, Intel Xeon).", "a film's single points in VASP, in r²SCAN+rVV10, r²SCAN, PBEsol and the LDA, with Bader's charges by critic2 (76 atoms): 2,224 s on 32 vCPUs (AMD EPYC).", "a film's r²SCAN+rVV10 single point in VASP, as a triplet (76 atoms): 3,447 s on 32 vCPUs (Intel Xeon).", "a film's one-shot HSE06 single point in VASP, after one in r²SCAN+rVV10 (76 atoms): 2,153 s on 32 vCPUs (Intel Xeon).", "a crystal's single points in VASP, in r²SCAN+rVV10, r²SCAN, PBEsol and the LDA, with Bader's charges by critic2, 4 runs (2 to 8 atoms): 108 to 286 s each on 8 vCPUs (AMD EPYC).", "a crystal's one-shot HSE06 single point in VASP, after one in r²SCAN+rVV10 (8 atoms): 243 s on 16 vCPUs (Intel Xeon).", "a crystal's one-shot HSE06 single point in VASP, after one in r²SCAN+rVV10, 3 runs (2 to 4 atoms): 308 to 348 s each on 8 vCPUs (AMD EPYC).", "a film's single points in VASP, in r²SCAN+rVV10, r²SCAN, PBEsol and the LDA, with Bader's charges by critic2 (16 atoms): 365 s on 16 vCPUs (AMD EPYC).", "a film's one-shot HSE06 single point in VASP, after one in r²SCAN+rVV10 (16 atoms): 670 s on 16 vCPUs (AMD EPYC).", "a molecule's r²SCAN+rVV10 relaxation in VASP, and its single points in the other functionals (3 atoms): 457 s on 16 vCPUs (AMD EPYC).", "a crystal's r²SCAN+rVV10 relaxation in VASP, with steps from PET-MAD (8 atoms): 533 s on 16 vCPUs (AMD EPYC)."]}